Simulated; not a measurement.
{"formula": "CsInCl3", "space_group": "I4/m", "property": "relaxed structure and ground state", "method": {"name": "r²SCANh", "program": "dft", "in_general": "The crystal is relaxed with density functional theory in a plane-wave PAW code, using r²SCANh, a hybrid of r²SCAN with a tenth of exact exchange, with spin. DFT starts from a learned potential's guess (PET-MAD or PET-OMat) where that lies near the starting structure, and from the starting structure too where the guess goes far. A few collinear magnetic orders are tried wherever a moment survives, and the relaxation keeps the starting symmetry unless such an order lowers it. All this is at 0 K, for perfectly ordered crystals, without zero-point energy, spin–orbit coupling, a Hubbard U or long-range dispersion forces. Here r²SCAN relaxes each crystal first and searches its magnetic orders. r²SCANh then relaxes it again on a coarser k-mesh, and its energy is corrected to the usual mesh by the change that r²SCAN shows between the two. That leaves an error of about 2 meV per atom in an insulator, and up to 20 in a metal. Where both functionals give a crystal no moments and a gap of over 0.15 eV, and r²SCAN shows that the coarser mesh displaces its structure, that is corrected in the same way."}, "values": {"volume_Å3_per_atom": 32.37, "density_g_per_cm3": 3.63, "formation_energy_eV_per_atom": -1.745, "band_gap_eV": 2.88, "least_direct_gap_eV": 2.99, "magnetic_order": "none"}, "structure": {"cell": {"a": 17.08, "c": 11.096}, "sites": [["Cs", "4d", 0, 0.5, 0.25], ["Cs", "16i", 0.1091, 0.2114, 0.2208], ["In", "2a", 0, 0, 0], ["In", "2b", 0, 0, 0.5], ["In", "8h", 0.0926, 0.6936, 0], ["In", "8h", 0.2427, 0.4176, 0], ["Cl", "4e", 0, 0, 0.2729], ["Cl", "8h", 0.0491, 0.8347, 0], ["Cl", "8h", 0.0482, 0.3508, 0], ["Cl", "8h", 0.1367, 0.554, 0], ["Cl", "8h", 0.2338, 0.7394, 0], ["Cl", "8h", 0.3638, 0.5592, 0], ["Cl", "16i", 0.0936, 0.698, 0.2303]], "relaxed_in": "r²SCANh", "starting_structure": "a calculated one from the Open Quantum Materials Database", "before_relaxation": {"space_group": "I4/m", "cell": {"a": 17.144, "c": 11.125}, "sites": [["Cs", "4d", 0, 0.5, 0.25], ["Cs", "16i", 0.1081, 0.2121, 0.2206], ["In", "2a", 0, 0, 0], ["In", "2b", 0, 0, 0.5], ["In", "8h", 0.0928, 0.6943, 0], ["In", "8h", 0.244, 0.4163, 0], ["Cl", "4e", 0, 0, 0.2711], ["Cl", "8h", 0.0482, 0.8363, 0], ["Cl", "8h", 0.0486, 0.351, 0], ["Cl", "8h", 0.1374, 0.5544, 0], ["Cl", "8h", 0.2351, 0.7421, 0], ["Cl", "8h", 0.3642, 0.5626, 0], ["Cl", "16i", 0.0942, 0.6995, 0.2325]]}}, "notes_on_the_results": {"notes": ["Relaxed CsInCl₃: space group I4/m, 50 atoms in the primitive cell, 32.37 Å³ per atom, 3.63 g/cm³", "Neighbours: Cs1 has 12 Cl (4 at 3.74, 4 at 3.75 and 4 at 3.86 Å) [CsCl₁₂ cuboctahedron]. Cs2 has 11 Cl at 3.46 to 4.15 Å. In1 has 6 Cl (4 at 2.94 and 2 at 3.03 Å) [InCl₆ octahedron]. In2 and In3 have 6 Cl at 2.50 to 2.56 Å [InCl₆ octahedron]. In4 has 7 Cl at 2.95 to 3.51 Å. Cl1, Cl2, Cl4 and Cl7 have 2 In (1 at 2.50 to 2.56 and 1 at 2.94 to 3.09 Å) (160 to 180° apart) and 4 Cs at 3.70 to 4.15 Å. Cl3 and Cl5 have 2 In (1 at 2.52 to 2.54 and 1 at 3.15 to 3.51 Å) and 4 Cs at 3.57 to 3.93 Å. Cl6 has 3 In (1 at 2.54, 1 at 3.18 and 1 at 3.51 Å) and 2 Cs at 3.46 Å.", "Formation energy: −1.745 eV per atom, from bcc Cs (space group Im-3m), tetragonal In (space group I4/mmm) and Cl₂ molecules.", "Magnetism: no moments.", "r²SCAN had relaxed the crystal to 32.38 Å³ per atom.", "Band gap (r²SCANh): 2.88 eV, indirect, from the zone-boundary point k = (0.5, 0.5, 0) to the zone-boundary point k = (0.5, 0, 0.5). The least direct gap is 2.99 eV, at the zone-boundary point k = (0.5, 0, 0.5). On this structure r²SCAN's gap is 2.35 eV, and its least direct gap is 2.46 eV. Here k is in the reciprocal axes of the conventional cell."]}, "run_times": {"this_calculation": ["The learned potential PET-MAD, first guess at the structure, which DFT may not use (50 atoms): 18 s on 4 vCPUs (AMD EPYC).", "r²SCAN single point, 3 runs (50 atoms): from 14 s (2×2×2 k-mesh) to 62 s (45 k-points) on 16 vCPUs (AMD EPYC), summing to 98 s.", "r²SCAN relaxation, 2 runs (50 atoms): 29 s (45 k-points, 2 steps) and 47 s (2×2×2 k-mesh, 7 steps) on 16 vCPUs (AMD EPYC).", "r²SCANh relaxation (50 atoms, 2×2×2 k-mesh, 7 steps): 3.2 min on 32 vCPUs (AMD EPYC).", "r²SCAN single point with band energies, 2 runs (50 atoms, 2×2×2 k-mesh): 37 s (bands at 38 k-points) and 57 s (bands at 34 k-points) on 16 vCPUs.", "r²SCANh single point with band energies (50 atoms, 3 k-points, bands at 2 k-points): 42 s on 32 vCPUs (AMD EPYC).", "Together these used 3.3 vCPU-hours."]}}